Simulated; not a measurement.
{"formula": "NaCaBe2(BO3)2F", "space_group": "Cc", "property": "spontaneous polarisation and its reversal", "method": {"name": "r²SCAN, by the Berry phase along a path from a relaxed non-polar structure, at 0 K", "program": "The DFT code, with our own scripts for that structure, the path, the branch and the barrier", "known_error": "In our tests on 22 ferroelectric phases, the polarisation at 0 K was typically 28% from the one measured at finite temperature and usually too high, by half or more in all five with barriers under 5 meV per atom. At worst it was 6.6 times the measured one in SrBi₂Ta₂O₉ and 3.5 times in Sn₂P₂S₆, or 1.9 and 2.3 times other published values, which we took up only after seeing those misses. No measurement tests the barrier or the field."}, "notes": ["The polarisation is the change from the reference, a non-polar structure halfway to the reversed crystal, on the one branch that the Berry phase follows over 7 points of a path from there to the crystal, which are interpolated and not relaxed. It is the charge that this route carries, and one that moves other atoms, or turns whole molecules, can give another size or the opposite sign.", "The components add as vectors along the cell's oblique axes, and so aren't projections.", "The reference was relaxed with its symmetry held, and is given with its own axes, origin and order of sites.", "The reference is the top of the path. Another route could be easier.", "The ideal field comes from the path's steepest slope of the energy against the polarisation, with the whole crystal turning over at once. Real crystals switch at far lower fields, by moving the walls between domains, if they don't break down first.", "References were sought only in the crystal's primitive cell. An antipolar order that needs a larger cell wasn't tried, and could lie far lower, even below the crystal.", "The remaining notes are on the crystal's structure and ground state.", "The gap in r²SCAN is typically 20 to 30% too narrow, by our tests."], "values": {"spontaneous_polarisation_μC_per_cm2": 1.5, "switching_barrier_upper_bound_meV_per_atom": 5.8, "polar_well_depth_upper_bound_meV_per_atom": 5.8, "ideal_switching_field_upper_bound_MV_per_cm": 106, "its_components_along_the_axes_μC_per_cm2": {"a": -1.4, "c": -0.5}, "quanta_between_branches_μC_per_cm2": {"a": 28.3, "c": 86.5}, "shifts_along_the_polarisation_Å": {"Na": 0.48, "Ca": 0.42, "Be1": 0.45, "Be2": 0.31, "B1": 0.35, "B2": 0.53, "O1": 0.33, "O2": 0.28, "O3": 0.43, "O4": 0.6, "O5": 0.44, "O6": 0.58, "F": 0.0}, "reference_band_gap_eV": 5.52, "reference_energy_above_the_crystal_meV_per_atom": 5.8, "reference_structure": {"space_group": "P-31c", "cell": {"a": 4.669, "c": 14.276}, "sites": [["Na", "2a", 0, 0, 0.25], ["Ca", "2b", 0, 0, 0], ["Be", "4f", "1/3", "2/3", 0.1362], ["B", "4f", "1/3", "2/3", 0.6098], ["O", "12i", 0.0239, 0.3903, 0.6085], ["F", "2c", "1/3", "2/3", 0.25]]}}, "structure": {"cell": {"a": 4.625, "b": 8.007, "c": 14.153, "beta": 89.69}, "sites": [["Na", "4a", 0, 0.005, 0], ["Ca", "4a", 0.0119, 0.01, 0.2511], ["Be", "4a", 0.0072, 0.3189, 0.1135], ["Be", "4a", 0.0354, 0.3399, 0.8892], ["B", "4a", 0.0266, 0.3188, 0.3625], ["B", "4a", 0.4896, 0.1529, 0.1399], ["O", "4a", 0.1464, 0.4749, 0.3672], ["O", "4a", 0.1956, 0.1797, 0.3771], ["O", "4a", 0.2407, 0.2035, 0.8386], ["O", "4a", 0.2811, 0.3303, 0.6271], ["O", "4a", 0.3101, 0.2829, 0.1664], ["O", "4a", 0.3665, -0.0032, 0.1314], ["F", "4a", 0.1085, 0.3078, 0.0018]], "relaxed_in": "r²SCAN", "starting_structure": "a measured one from the Crystallography Open Database"}, "ground_state": {"method": "r²SCAN", "program": "dft", "energy_above_hull_meV_per_atom": 13, "magnetic_order": "none"}, "notes_on_the_results": {"notes": ["The shifts of the crystal's sites run from the reference to the crystal, and are measured from the mean of the F atoms. The largest shift in any direction is 0.69 Å, of O.", "The path has a gap at every point that was calculated."]}, "run_times": {"this_property": ["r²SCAN relaxation, 3 runs (26 atoms): from 11 s (42 k-points, 8 steps) to 11 s (144 k-points, 2 steps) on 16 vCPUs (AMD EPYC), summing to 33 s.", "r²SCAN single point with band energies, 2 runs (26 atoms, 30 k-points): 10 s (bands at 55 k-points) and 15 s (bands at 113 k-points) on 16 vCPUs (AMD EPYC).", "r²SCAN single point with Berry-phase polarisation, 7 runs (26 atoms, 72 k-points): 54 to 77 s each on 4 vCPUs (AMD EPYC), summing to 8.4 min.", "Together these used 49 vCPU-minutes."]}}